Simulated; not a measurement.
{"formula": "TlGaSnSe3", "space_group": "Cmcm", "property": "relaxed structure and formation energy", "method": {"name": "r²SCAN+rVV10", "program": "our DFT code"}, "notes": ["A learned potential took the relaxation's first steps, and DFT finished it. No distortion of lower symmetry was looked for, except any that an order of spins or orbitals brings, so the crystal may be unstable against one.", "The values with spin–orbit coupling rest on a further run, with no atom moved. All the others leave it out. In our tests on six compounds, our DFT code and VASP differed by 0.01 eV per atom on average in the coupling's effect on the formation energy.", "The hull is built from a list of measured and predicted phases of these elements, in the same method. Most of those were relaxed by a learned potential and then loosely by DFT, which in a few left the potential's cell as it was.", "Without spin–orbit coupling, which lowers free atoms of Tl, Pb, Bi and Po, the cohesive energy is too high.", "A label such as Se1 counts that element's sites, in the structure's order.", "Our list of phases has no other structure of this formula, so none was compared."], "caution": "Some of these results are doubtful; see the notes after them.", "structure": {"cell": {"a": 4.1, "b": 14.319, "c": 11.402}, "sites": [["Tl", "4c", 0, 0.2558, 0.25], ["Ga", "4c", 0, 0.548, 0.25], ["Sn", "4a", 0, 0, 0], ["Se", "4c", 0, 0.9427, 0.25], ["Se", "8f", 0, 0.3614, 0.5753]], "relaxed_in": "r²SCAN+rVV10", "before_relaxation": {"source": "a calculated one from the Open Quantum Materials Database", "space_group": "Cmcm", "cell": {"a": 4.147, "b": 14.866, "c": 11.652}, "sites": [["Tl", "4c", 0, 0.2509, 0.25], ["Ga", "4c", 0, 0.5449, 0.25], ["Sn", "4a", 0, 0, 0], ["Se", "4c", 0, 0.9422, 0.25], ["Se", "8f", 0, 0.3658, 0.578]]}}, "values": {"formation_energy_eV_per_atom": -0.533, "energy_above_hull_meV_per_atom": 76, "cohesive_energy_eV_per_atom": 3.36, "band_gap_eV": 0.0, "states_at_fermi_level_per_eV_per_atom": 0.008, "unenhanced_sommerfeld_coefficient_mJ_per_K2_per_mol_of_atoms": 0.019, "density_g_per_cm3": 6.25, "volume_Å3_per_atom": 27.9, "magnetic_order": "none", "formation_energy_with_spin_orbit_eV_per_atom": -0.505, "band_gap_with_spin_orbit_eV": 0.0, "states_at_fermi_level_with_spin_orbit_per_eV_per_atom": 0.009, "dimensions_of_bonding": 3, "is_polar": false, "nearest_neighbours_Å": {"Ga–Se": 2.38, "Sn–Se": 2.97, "Tl–Se": 3.32}, "neighbours": {"Tl": "6 Se (4 at 3.32 and 2 at 3.37 Å) [distorted TlSe₆ trigonal prism; 2 more Se at 4.01 Å]", "Ga": "4 Se (2 at 2.38 and 2 at 2.55 Å) [GaSe₄ tetrahedron, angles 107 to 114°]", "Sn": "6 Se (2 at 2.97 and 4 at 2.98 Å) [SnSe₆ octahedron, angles 85 to 95°]", "Se1": "2 Ga at 2.55 Å (107° apart), 2 Sn at 2.97 Å and 2 Tl at 3.37 Å", "Se2": "1 Ga at 2.38 Å, 2 Sn at 2.98 Å and 2 Tl at 3.32 Å"}, "shortest_distances_of_other_pairs_Å": {"Ga–Sn": 3.58, "Tl–Ga": 3.61}, "lowest_mixture_of_other_formulas": [{"formula": "TlGaSe2", "space_group": "I4/mcm", "share_of_atoms": 0.667, "formation_energy_eV_per_atom": -0.675, "structure_is_from": "the Materials Project"}, {"formula": "SnSe", "space_group": "Pnma", "share_of_atoms": 0.333, "formation_energy_eV_per_atom": -0.478, "structure_is_from": "the Materials Project"}], "energy_above_that_mixture_meV_per_atom": 76}, "notes_on_the_results": {"notes": ["The states at the Fermi level are averaged over about 0.1 eV. The mesh of k-points doesn't resolve so few, so they and the Sommerfeld coefficient are only rough.", "Through its 6 Se, Tl shares faces with 2 Tl, edges with 3 Ga and 2 Sn, and corners with 2 Ga and 8 Sn. Through its 4 Se, Ga shares edges with 3 Tl and 4 Sn, and corners with 2 Tl and 2 Ga (Ga–Se–Ga 107°). Through its 6 Se, Sn shares edges with 2 Tl, 4 Ga and 2 Sn, and corners with 8 Tl and 2 Sn (Sn–Se–Sn 148°).", "The formation energy is relative to hcp Tl, α-Ga, grey Sn and trigonal Se.", "No moments survive from a start with parallel spins.", "Any gap is under 0.05 eV, as the valence and conduction bands touch or nearly do. They are at most 0.04 eV apart.", "With spin–orbit coupling any gap is at most 0.02 eV.", "Its bands, in r²SCAN+rVV10, touch or overlap only slightly, and that functional can close a real gap."], "on_the_method": {"known_error": "On compounds with a large volume per atom in our tests, it missed measured formation enthalpies by 0.06 eV per atom and volumes by 1.7% on average. Its competing phases and elements may have used any of our builds. Put on one zero, their energies agreed within 0.13 meV per atom in nine of ten, but about one magnetic run in fifty ended in another state."}}, "run_times": {"relaxation_and_ground_state": ["The learned potential PET-MAD, first guess at the structure, which DFT may not use (12 atoms): 9 s on 4 vCPUs (Intel Xeon).", "Our DFT code, r²SCAN+rVV10 single point, 3 runs (12 atoms): from 15 s (48 k-points, light settings) to 24 s (48 k-points, spin-polarised, light settings) on 4 vCPUs (Intel Xeon), summing to 63 s.", "Our DFT code, r²SCAN+rVV10 relaxation, 2 runs (12 atoms): 16 s (108 k-points, 4 steps) and 40 s (81 k-points, 9 steps) on 16 vCPUs (Intel Xeon).", "Our DFT code, r²SCAN+rVV10 single point with band energies, 3 runs (12 atoms, 80 k-points): from 13 s (bands at 23 k-points) to 52 s (bands at 430 k-points) on 16 vCPUs (Intel Xeon), summing to 83 s.", "Our DFT code, r²SCAN+rVV10 single point with band energies, 2 runs (12 atoms, 80 k-points): 20 s (bands at 10 k-points) and 29 s (bands at 18 k-points) on 4 vCPUs (Intel Xeon).", "Our DFT code, r²SCAN+rVV10 single point with density of states (12 atoms, 81 k-points, 648-point k-mesh for the density of states): 20 s on 16 vCPUs (Intel Xeon).", "Our DFT code, r²SCAN+rVV10+SOC single point with density of states (12 atoms, 81 k-points, 648-point k-mesh for the density of states): 7.3 min on 16 vCPUs (Intel Xeon).", "Our DFT code, r²SCAN+rVV10+SOC single point with band energies (12 atoms, 81 k-points, bands at 12 k-points): 23 s on 16 vCPUs (Intel Xeon).", "Together these used 2.9 vCPU-hours."]}}